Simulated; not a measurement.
{"film": "amorphous In–Ga–Zn oxide (In:Ga:Zn = 4:1:1)", "defect": "one added H", "series": "Added H atoms in amorphous In–Ga–Zn oxide (In:Ga:Zn = 4:1:1), from site to site", "method": "Plane-wave PAW DFT in our DFT code, at the one k-point (¼, ¼, ¼) and at the film's own fixed lattice. r²SCAN found the structures, with the middle of a smooth cutoff at 330 eV in the searches and then at 540 eV. HSE06, DD-PBE0 and HISS are single points at those structures, at 510 eV. DD-PBE0 has 1/ε∞ = 0.257 of exact exchange, by the film's calculated ε∞, and HISS is a double range-separated hybrid. An even number of electrons was relaxed without spin, and then tested for a lower magnetic state in r²SCAN, but in the hybrids only at saddles with a narrow gap. \"HSE06, relaxed\" is no single point, but has each structure converged again in HSE06. At each charge DFT relaxed starting structures about the site, and for a full shell that stayed there a learned potential proposed more. The lowest form at the site was taken, which needn't be the lowest in the cell. Where hops were searched, it then settled, step by step, into any lower minimum that it reaches with its electrons kept, either over less than 0.2 eV or, if that minimum is no hop away, by a way no higher than its lowest hop. Values are for the settled form unless they say otherwise. H was searched throughout one sphere, of radius 3.5 Å about an O, so its forms lie at different places. At +1 it's a hydroxyl. At −1 it was searched as H⁻ on metal, and separately as a hydroxyl beside two electrons that metals trap within 4.2 Å of the H, and a level takes the lower of those in each method unless it says otherwise. That second search mostly began by drawing two metals together as the O between them made way. It had no learned potential, hops or settling, so how fast its form arises is unknown, and charge 0 wasn't started from it. A formation energy has the Fermi level at the conduction edge, counts O from ½O₂ and H from ½H₂ at rest, and has Kumagai and Oba's correction for a charge's images. A level (q/q′) is the Fermi level at which those charges tie. Levels are counted from the same method's conduction edge in the perfect cell, with its atoms at rest, so a negative one is in the gap and a positive one in the band. That edge is at Γ, from a 2×2×2 mesh. Electrons that spread over more than a quarter of the atoms are the band's, and give no value. Atoms' shares and charges, lengths and harmonic wavenumbers are r²SCAN's. A free energy adds the ideal gas and three modes for each atom that comes or goes, and no other change in the film's vibrations or edges. To see whether the glass itself had relaxed, each full shell's form was undone, with any missing O put back in the best of up to 25 holes. A form one hop away wasn't, and may include such a gain. It's the end of one of the lowest few hops, and others may end lower. In, Ga and Zn count as bonded to O within 2.65, 2.35 and 2.5 Å, and to H within 2.45, 2.2 and 2.25. A bond to O is broken or made if it passes that by 0.15 Å on both sides. Coordinates are in Å from the O, the vacant site, the H or the middle of two H.", "film's_making": "The film is modelled by 7 cubic, periodic and stoichiometric cells of 174 atoms, with no surface and no hydrogen of their own. A learned potential cooled each from a melt, at 10 K/ps from 1,900 to 700 K, at no pressure. 1 more of this film's cells was dropped for beginning to crystallise. r²SCAN relaxed the cells to zero pressure, though a cube keeps a shear stress of about 1 GPa, and aged them: it put a vacancy (neutral, and +2) or a proton at each O, or a hydride beside each metal atom, relaxed, undid that and relaxed again, and kept any form that was over 0.04 eV lower with no O–O or metal–metal bond. A wider search can still find lower ones. A sputtered or ALD film isn't made so, and its structure may differ.", "known_errors": "At 34 sites r²SCAN's search was repeated with twice the effort and another seed. Of their 60 forms, 49 kept their energy within 0.05 eV. Seven came out lower, by up to 0.4 eV (about 30% of r²SCAN's gap), and four higher, by up to 0.75. Forms in five compositions were relaxed again in cells eight times as large, in r²SCAN at the lower cutoff and with no new search. Some bare vacancies then gave their electrons to the band, and fell by 0.4 to 1.5 eV (30% of r²SCAN's gap or more), so the small cell can hold forms that a film wouldn't. They were all three neutral ones whose filled level lay within 0.3 eV of the conduction edge, three of 13 from there to 0.7, and seven of nine at +1 within 0.6, but none of 13 deeper forms. With electrons kept at the defect, 39 levels moved by 0.05 eV (root mean square; 4% of that gap), and 81 formation energies by 0.06, but 20 others, in which more than five atoms move over 0.5 Å, by 0.18 (15%). At the same structures, 16 r²SCAN levels differed in VASP by 0.04 eV, and 40 formation energies by 0.07 (root mean squares; 3 and 5% of the gap). From each method's conduction edge, 29 levels lay on average 0.57 eV higher in r²SCAN than in the RPA with G₀W₀'s edge, and 0.40 higher in HSE06 (19 and 14% of G₀W₀'s gap). DD-PBE0's and HISS's differed from the RPA's by 2 and 5% of it (root mean squares), though their gaps are 17% wider. Those tests were made before the hydroxyl was searched at −1. With about twice the starts its energy stayed within 0.05 eV at 17 of 24 sites, fell at six, by up to 0.3 eV (about 25% of r²SCAN's gap), and rose at one, by 0.4. A site then also starts from the whole cell's other minima, which lowered about one in eight, by a median of 0.3 eV and up to 1.2. Others may be missed by as much. In cells eight times as large, 20 forms with two electrons trapped beside one H were relaxed again too. Five of the nine whose filled level lay over r²SCAN's conduction edge or within 0.3 eV of it gave them to the band, but none of 11 deeper ones. With their electrons kept, their levels moved by 0.05 eV (root mean square; 3% of r²SCAN's gap). With the hydroxyl, 13 r²SCAN levels differed in VASP by 0.02 eV (2% of the gap), and 11 lay on average 0.57 eV over the RPA's, HSE06's 0.36 over, DD-PBE0's 0.04 under and HISS's 0.06 over (19, 12, 1 and 2% of G₀W₀'s gap). The correction for images puts its whole charge at the H, which by a model of two point charges lowers its level by about 0.02 eV.", "lab_check": "We found no measured thermodynamic level or formation energy of this defect in an amorphous film, so those and their trends with composition are unchecked. r²SCAN and HSE06 make H a shallow donor in crystalline ZnO, In₂O₃ and β-Ga₂O₃, as H or muonium is observed to be, while DD-PBE0 and HISS put its (+1/−1) level 0.3 eV under β-Ga₂O₃'s conduction edge. In dense amorphous InGaZnO₄ each method makes the lowest H⁺ stabler than the lowest H⁻ up to the conduction edge, in all eight cells, and in HSE06 no neutral atom was stable at any of 58 sites, as measured carriers and muons imply. A hydroxyl beside two trapped electrons, which was searched after that check, is stabler than the cell's lowest H⁺ at the edge in one of them in DD-PBE0 and HISS, and in none in r²SCAN or HSE06. With no bar set, H⁻'s filled level there (at the 50 or so sites where it stood out from the valence band) was on average 27% shallower in HSE06 than a measured state that grows with H but may be OH's, and 3 to 6% deeper in HISS and DD-PBE0. Five of hydrogen's harmonic wavenumbers in crystalline ZnO and In₂O₃ were 5.3% from measured ones in r²SCAN (root mean square, with the stretches' anharmonicity taken out), which just misses our bar of 5%. HSE06's gap of amorphous InGaZnO₄ is 21% under measured ones, and DD-PBE0's and HISS's are 8 to 9% over.", "cell": {"atoms": "In48 Ga12 Zn12 O102", "side_Å": 13.17, "film's_density_g/cm³": 6.37}, "site": "cell 6, site 170, an O that was chosen at random, apart from its cell's others", "cell's_gap_eV": {"r²SCAN": 1.11, "HSE06": 2.15, "DD-PBE0": 2.91, "HISS": 3.1, "HSE06, relaxed": 2.23}, "calculated_static_permittivity_in_the_correction": 14.0, "charges": [{"charge": "+1", "starting_structures": "56, of which 13 went to another place or bonding", "hydrogen_is": "a hydroxyl", "hydrogen": [{"nearest_O_Å": 0.972, "next_O_Å": 2.04, "between_those_O_Å": 2.64, "nearest_O's_metals": "In at 2.09 Å (5 O), In at 2.28 Å (6 O), In at 2.41 Å (6 O)", "Bader_charge_e": 0.59}], "from_the_chosen_site_Å": 2.66, "film's_change": {"furthest_move": "In by 0.29 Å"}, "atoms_within_3.5_Å_xyz": "H 0.00 0.00 0.00; O -0.49 0.74 -0.40; O 0.85 -1.38 -1.24; In 1.02 2.16 -0.71; In -0.92 -0.80 -2.20; O 0.28 1.29 2.28; In -1.58 1.89 1.24; O 2.48 -0.75 1.23; In 1.55 -2.51 0.39; O -2.68 -1.03 -1.14; O 0.36 -2.38 2.10; In 1.34 -0.36 2.97; In 2.79 -0.75 -1.88", "H's_wavenumbers_cm⁻¹": [3638, 932, 691], "formation_energy_eV": {"r²SCAN": -1.27, "HSE06": -1.15, "DD-PBE0": -0.83, "HISS": -0.84, "HSE06, relaxed": -1.08}, "of_which_the_images'_correction_in_r²SCAN_eV": 0.1, "to_add_for_a_free_energy_eV": {"for its H, against 0.05 bar of H₂": {"100 °C": 0.44, "250 °C": 0.56}}}, {"charge": "0", "searched_without": "any start from the hydroxyl beside trapped electrons, which with one electron may be a form too, and the lowest", "starting_structures": "2, of which 2 gave electrons to the conduction band", "no_form": "r²SCAN found none here, and the hybrids weren't tried."}, {"charge": "−1", "searched_as": "H⁻ on metal", "starting_structures": "45, of which 9 went to another place or bonding and 15 gave electrons to the conduction band", "hydrogen_is": "H on metal", "hydrogen": [{"nearest_O_Å": 2.445, "its_metals": "Zn at 1.64 Å (4 O), In at 1.86 Å (4 O)", "Bader_charge_e": -0.42}], "from_the_chosen_site_Å": 3.44, "film's_change": {"furthest_move": "Ga by 0.77 Å", "move_over_0.5_Å": "1 Ga and 2 O", "bonds_broken": "1 In–O and 1 Ga–O", "bonds_made": "2 Ga–O"}, "atoms_within_3.5_Å_xyz": "H 0.00 0.00 0.00; Zn 1.11 -0.04 1.20; In -0.29 -1.71 -0.69; O -2.43 0.06 0.21; O 1.67 -1.88 0.31; O -0.91 -0.49 -2.41; O 1.66 1.95 0.84; O -0.32 0.86 2.62; Ga -1.96 1.17 1.61; O -1.38 2.49 0.30; O 2.12 0.30 -1.93; In -2.08 1.54 -1.41; Ga 0.51 0.59 -2.87; O -0.16 2.21 -2.49; O -1.09 -2.34 2.11; O -1.99 -2.76 -0.55", "H's_wavenumbers_cm⁻¹": [1580, 1258, 586], "highest_filled_Kohn–Sham_level_with_over_8%_on_H,_where_near_or_over_the_valence_edge_eV": {"HSE06": -1.75, "DD-PBE0": -2.5, "HISS": -2.6, "HSE06, relaxed": -1.83}, "formation_energy_eV": {"r²SCAN": 1.59, "HSE06": 1.44, "DD-PBE0": 1.1, "HISS": 1.07, "HSE06, relaxed": 1.36}, "of_which_the_images'_correction_in_r²SCAN_eV": 0.08, "a_lower_form_one_hop_away": {"hop": "from H on metal to a hydroxyl", "barrier_in_r²SCAN_eV": 1.27, "formation_energy_eV": {"r²SCAN": 1.49, "HSE06": 1.27, "DD-PBE0": 0.94, "HISS": 1.03, "HSE06, relaxed": 1.17}}, "to_add_for_a_free_energy_eV": {"for its H, against 0.05 bar of H₂": {"100 °C": 0.33}}}, {"charge": "−1", "searched_as": "a hydroxyl beside two trapped electrons", "starting_structures": "96, of which 68 gave electrons to the conduction band, 3 trapped their charge elsewhere in the film and 6 went to another place or bonding", "hydrogen_is": "a hydroxyl", "hydrogen": [{"nearest_O_Å": 0.983, "next_O_Å": 1.89, "between_those_O_Å": 2.86, "nearest_O's_metals": "In at 2.16 Å (6 O), In at 2.32 Å (6 O), In at 2.48 Å (6 O)", "Bader_charge_e": 0.58}], "trapped_electrons": {"of_the_highest_filled_level": "In with 6 O has 19% (and gains 0.57 e), In with 4 O has 16% (and gains 0.47 e)", "closest_of_those_metals": "In–In at 2.87 Å, against 3.35 in the perfect film"}, "from_the_chosen_site_Å": 1.29, "film's_change": {"furthest_move": "O by 2.64 Å", "move_over_0.5_Å": "3 O and 1 Ga", "bonds_broken": "4 In–O, 1 Ga–O and 2 Zn–O", "bonds_made": "3 In–O, 2 Ga–O and 2 Zn–O"}, "atoms_within_3.5_Å_xyz": "H 0.00 0.00 0.00; O -0.76 -0.20 0.59; O 1.32 0.69 -1.16; In 0.15 -1.91 1.53; In -0.34 0.61 -2.38; Zn 1.25 2.21 -0.05; O 1.21 -2.31 -0.24; O -1.85 -0.69 -2.02; O 1.21 -0.24 2.54; In -0.82 1.26 2.40; O -1.70 2.04 -1.34; In -2.92 0.33 -0.51; O -0.18 2.90 1.22; O -2.79 1.80 1.11", "H's_wavenumbers_cm⁻¹": [3366, 1076, 835], "trapped_electrons'_Kohn–Sham_level_eV": {"r²SCAN": -0.33, "HSE06": -0.87, "DD-PBE0": -1.56, "HISS": -1.37, "HSE06, relaxed": -1.02}, "formation_energy_eV": {"r²SCAN": 1.08, "HSE06": 0.84, "DD-PBE0": 0.52, "HISS": 0.61, "HSE06, relaxed": 0.81}, "of_which_the_images'_correction_in_r²SCAN_eV": 0.02, "to_add_for_a_free_energy_eV": {"for its H, against 0.05 bar of H₂": {"100 °C": 0.44}}, "relaxed_at_+1,_in_r²SCAN_at_the_lower_cutoff": {"over_the_form_given_at_+1_eV": 1.55, "film's_furthest_atom_from_its_first_place_Å": 2.66}}], "level_(+1/−1)_from_the_conduction_edge_eV": {"r²SCAN": 1.18, "HSE06": 1.0, "DD-PBE0": 0.68, "HISS": 0.73, "HSE06, relaxed": 0.94}, "that_level_with_each_form_at_−1_eV": {"searched as H⁻ on metal": {"r²SCAN": 1.43, "HSE06": 1.3, "DD-PBE0": 0.97, "HISS": 0.96, "HSE06, relaxed": 1.22}, "searched as a hydroxyl beside two trapped electrons": {"r²SCAN": 1.18, "HSE06": 1.0, "DD-PBE0": 0.68, "HISS": 0.73, "HSE06, relaxed": 0.94}}, "that_level_with_the_lower_forms_one_hop_away_eV": {"r²SCAN": 1.18, "HSE06": 1.0, "DD-PBE0": 0.68, "HISS": 0.73, "HSE06, relaxed": 0.94}, "stable_charge_at_the_conduction_edge,_before_any_hop": {"r²SCAN": "+1", "HSE06": "+1", "DD-PBE0": "+1", "HISS": "+1", "HSE06, relaxed": "+1"}, "those_methods_agree_on_it": true, "notes": ["In the first form at −1, the film doesn't go back once the defect is undone, but in r²SCAN stays 0.33 eV over where it began.", "In the second form at −1, the film doesn't go back once the defect is undone, but in r²SCAN stays 0.74 eV over where it began."], "note_on_the_runs": "A run of rough relaxations has up to four, with the time of all and the steps of the longest.", "run_times": ["rough r²SCAN relaxations of a search, in our DFT code, 32 runs (174 to 175 atoms): 58 to 626 s each on 8 vCPUs (AMD EPYC).", "relaxations with a learned potential, and not DFT, 2 runs (175 atoms): 4 to 5 s each on one shared H100.", "r²SCAN relaxation and single point, in our DFT code, 6 runs (174 to 175 atoms): 227 to 663 s each on 8 vCPUs (AMD EPYC, Intel Xeon).", "single points in HSE06, DD-PBE0, HISS, with the search for lower states, in our DFT code, 3 runs (174 to 175 atoms): 40 to 61 s each on one H200.", "HSE06 relaxation and single point, in our DFT code, 3 runs (174 to 175 atoms): 23 to 35 s each on one H200.", "r²SCAN force constants by finite differences, in our DFT code, 3 runs (175 atoms): 311 to 1,491 s each on 8 vCPUs (AMD EPYC, Intel Xeon).", "the molecule H₂ in each method, in our DFT code (2 atoms): 136 s on one H200.", "rough r²SCAN relaxations of a search, in our DFT code, 26 runs (174 to 175 atoms): 229 to 1,984 s each on 4 vCPUs (AMD EPYC, Intel Xeon).", "single points in HSE06, DD-PBE0, HISS, with the search for lower states, in our DFT code (175 atoms): 54 s on one H100.", "HSE06 relaxation and single point, in our DFT code (175 atoms): 26 s on one H100.", "single points in r²SCAN, HSE06, DD-PBE0, HISS, with the search for lower states, in our DFT code (174 atoms): 136 s on one H200.", "single points in HSE06, with the search for lower states, in our DFT code (174 atoms): 39 s on one H200."]}